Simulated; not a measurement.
{"formula": "NbSbF10", "space_group": "P-1", "property": "pair of antisites", "of": {"defect": "Nb and Sb on each other's sites", "charge": 0}, "method": {"name": "r²SCAN+rVV10 supercell, relaxed in a fixed cell", "program": "dft", "known_error": "It wasn't checked against measurement; in our tests larger cells changed it by up to 0.52 eV, and may change it by more where the two atoms aren't neighbours or leave their sites."}, "notes": ["Two nearby atoms of unlike elements, from among Nb and Sb, were exchanged in a supercell of 96 atoms that repeats every 11.4 Å, and all atoms were relaxed in the fixed cell.", "Only the neutral defect was calculated, though in a crystal with a gap a charged one may cost less.", "The values leave out spin–orbit coupling.", "The remaining notes are on the crystal's structure and ground state.", "The gap of a halide in r²SCAN+rVV10 is typically 25 to 35% too narrow, by our tests."], "caution": "The crystal's structure or ground state is in some doubt; see the notes after the results.", "values": {"energy_to_exchange_two_nearby_atoms_eV": 0.35}, "structure": {"cell": {"a": 5.526, "b": 7.082, "c": 9.167, "alpha": 87.46, "beta": 74.67, "gamma": 79.64}, "sites": [["Nb", "2i", 0.1698, 0.3587, 0.2123], ["Sb", "2i", 0.4712, 0.2316, 0.6876], ["F", "2i", -0.0309, 0.8172, 0.8606], ["F", "2i", 0.0438, 0.3345, 0.4171], ["F", "2i", 0.2099, 0.4644, 0.7411], ["F", "2i", 0.2018, 0.5356, 0.0567], ["F", "2i", 0.2139, 0.0955, 0.6862], ["F", "2i", 0.258, 0.975, 0.3566], ["F", "2i", 0.2931, 0.5946, 0.3039], ["F", "2i", 0.4352, 0.197, 0.8955], ["F", "2i", 0.4837, 0.7017, 0.5154], ["F", "2i", 0.501, 0.2432, 0.1794]], "relaxed_in": "r²SCAN+rVV10", "starting_structure": "a measured one from the Crystallography Open Database"}, "ground_state": {"method": "r²SCAN+rVV10", "program": "dft", "energy_above_hull_meV_per_atom": 0, "magnetic_order": "none"}, "notes_on_the_results": {"notes": ["The cheapest pair is Nb–Sb (4.08 Å), whose exchange takes 0.35 eV.", "The mean distance to the atoms that were nearest to each site goes from 1.83 to 1.85 Å with Sb on Nb's site (4 F) and from 1.90 to 1.92 Å with Nb on Sb's site (6 F, which end at 1.83 to 2.12 Å).", "The crystal's gap in r²SCAN+rVV10 is 5.46 eV, and the swap leaves no level deep in it, and no free electrons or holes. Its empty levels lie down to about 0.1 eV under the conduction band.", "A learned potential (PET-OMat) finds the crystal itself ready to distort, which may be its own error, so DFT started from the undistorted crystal. Other minima weren't looked for, and one may be lower. Also relaxed: Nb–Sb (4.06 Å), at the same energy; Nb–Sb (4.46 Å), 0.05 eV higher.", "The remaining notes are on the crystal's structure and ground state.", "The crystal's relaxation moved far from the starting structure.", "Its volume ends 10% smaller than in the measured structure from which it began. The calculation leaves out thermal and zero-point expansion."]}, "run_times": {"this_property": ["The learned potential PET-OMat, relaxations of a supercell with an antisite pair (96 atoms, 3 defect positions): 2.5 min on 16 vCPUs (AMD EPYC).", "r²SCAN+rVV10 relaxation in a fixed cell, 4 runs (96 atoms, 8 k-points): from 48 s (6 steps) to 65 s (7 steps) on 16 vCPUs (AMD EPYC), summing to 3.9 min.", "r²SCAN+rVV10 single point, 11 runs: from 7 s (24 atoms, 32 k-points) to 66 s (96 atoms, 8 k-points, spin-polarised) on 16 vCPUs (AMD EPYC), summing to 8.2 min.", "Together these used 3.9 vCPU-hours.", "Its runs, timed or not, include those on the perfect crystal."]}}